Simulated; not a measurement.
{"formula": "Ti2Ni2SnSb", "space_group": "R3m", "property": "electric field gradients and quadrupole couplings", "method": {"name": "r²SCAN", "program": "our DFT code", "known_error": "In our tests on 74 crystals, 83 quadrupole couplings of various elements lay typically 10% from the measured ones, and within 25% four times in five, though small ones can be far off."}, "notes": ["The gradients are for atoms at rest. Vzz is the tensor's principal value of largest size. A coupling is the size of eQVzz/h, for the isotope's tabulated quadrupole moment Q (Stone, IAEA, INDC(NDS)-0833, 2021). A site's number counts its element's sites in the structure's order.", "Spin–orbit coupling is left out, which can move the gradients at and beside Sn and Sb. In our tests it moved some heavy elements' by next to nothing, and Bi's in Bi₂Se₃ by over half."], "caution": "Some of these results are doubtful; see the notes after them.", "structure": {"cell": {"a": 4.177, "c": 20.449}, "sites": [["Ti", "3a", 0, 0, 0], ["Ti", "3a", 0, 0, 0.4969], ["Ni", "3a", 0, 0, 0.1243], ["Ni", "3a", 0, 0, 0.6223], ["Sn", "3a", 0, 0, 0.7484], ["Sb", "3a", 0, 0, 0.2483]], "relaxed_in": "r²SCAN", "starting_structure": "a calculated one, made by putting other elements into a structure from the Materials Project or the Crystallography Open Database and relaxing it with the learned potential PET-OMat"}, "values": {"sites": {"Ti1": {"Vzz_1e21_V_per_m2": -0.33, "asymmetry": 0.0, "isotope": "49Ti", "quadrupole_coupling_size_MHz": 1.95, "highest_NQR_line_MHz": 0.418}, "Ti2": {"Vzz_1e21_V_per_m2": 0.36, "asymmetry": 0.0, "isotope": "49Ti", "quadrupole_coupling_size_MHz": 2.15, "highest_NQR_line_MHz": 0.46}, "Ni1": {"Vzz_1e21_V_per_m2": 0.95, "asymmetry": 0.0, "isotope": "61Ni", "quadrupole_coupling_size_MHz": 3.72, "highest_NQR_line_MHz": 1.86}, "Ni2": {"Vzz_1e21_V_per_m2": -0.86, "asymmetry": 0.0, "isotope": "61Ni", "quadrupole_coupling_size_MHz": 3.36, "highest_NQR_line_MHz": 1.68}, "Sn": {"Vzz_1e21_V_per_m2": 0.62, "asymmetry": 0.0}, "Sb": {"Vzz_1e21_V_per_m2": -0.76, "asymmetry": 0.0, "Vzz_axis": "along c (towards a neighbouring Ni)", "isotope": "121Sb", "quadrupole_coupling_size_MHz": 9.98, "highest_NQR_line_MHz": 2.99}}}, "ground_state": {"method": "r²SCAN", "program": "our DFT code", "energy_above_hull_meV_per_atom": 13, "magnetic_order": "none"}, "notes_on_the_results": {"notes": ["By Löwdin's projections, Sb's p orbital along the axis of Vzz holds 1.29 electrons, and the two across it 1.30 each on average. These counts move charge from anions to cations, so they compare only between sites with like neighbours, and to about 0.03 electron. In our tests an imbalance of under 0.2 electron followed the gradient poorly.", "The gradient at Ni1 and Ni2 is less sure than the known error says. In our repeats of gradients over 0.3 × 10²¹ V/m² that passed our other checks, our DFT code's and VASP's sizes differed by over a quarter at 17 of 48 sites of Ni and 12 of 44 of Ir, against 4% of all others.", "At Ti1, Ti2, Ni1, Ni2 and Sn, a coarser mesh of k-points may change the gradient by up to a quarter, or by 0.04 × 10²¹ V/m² where it is small."]}, "run_times": {"this_property": ["Our DFT code, r²SCAN single point with electric field gradients (6 atoms, 4,000 k-points): 28 s on 16 vCPUs (AMD EPYC).", "Our DFT code, r²SCAN single point with electric field gradients (6 atoms, 2,048 k-points): 54 s on 4 vCPUs (AMD EPYC).", "Our DFT code, r²SCAN single point (6 atoms, 864 k-points): 25 s on 4 vCPUs (AMD EPYC).", "Together these used 13 vCPU-minutes."]}}